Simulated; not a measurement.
{"formula": "Fe2O(BO3)", "space_group": "Pmc2_1", "property": "altermagnetism and spin splitting", "method": {"name": "r²SCAN+U (U = 2.5 eV on Fe)", "program": "dft", "known_error": "Its classing of a given order agreed with a second analysis for all 137 antiferromagnets in our tests, and r²SCAN overstated the largest splitting by 40% in the one metal that we set against photoemission (Yang et al., arXiv:2405.12575)."}, "notes": ["These values belong to the calculated collinear order, which may well not be the real one, and another order would have others.", "The splittings leave out spin–orbit coupling, and are between each band and the same band of the other spin at its k-point. A mean splitting is over a mesh of 251 k-points that is skewed to keep off the planes where symmetry allows no splitting. Bands are paired in order of energy, which understates a splitting where they cross.", "The remaining notes are on the crystal's structure and ground state.", "In our tests on oxides, the gap in r²SCAN with a U missed measured ones by 0.5 eV on average, and was about as often too wide as too narrow.", "r²SCAN+U can choose the wrong magnetic order, or give one to a crystal that really has none."], "caution": "Some of these results are doubtful; see the notes after them.", "structure": {"cell": {"a": 6.269, "b": 9.442, "c": 9.327}, "sites": [["Fe", "2a", 0, 0.0504, 0.0015], ["Fe", "2a", 0, 0.3209, 0.4916], ["Fe", "2b", 0.5, 0.0539, 1], ["Fe", "2b", 0.5, 0.3153, 0.4863], ["Fe", "4c", 0.2495, 0.1831, 0.7241], ["Fe", "4c", 0.257, 0.4443, 0.2073], ["B", "2a", 0, 0.3731, 0.941], ["B", "2b", 0.5, 0.3686, 0.9396], ["B", "4c", 0.2402, 0.1274, 0.2693], ["O", "2a", 0, 0.1356, 0.5779], ["O", "2a", 0, 0.2429, 0.8731], ["O", "2a", 0, 0.3833, 0.0867], ["O", "2a", 0, 0.4978, 0.8596], ["O", "2b", 0.5, 0.1375, 0.5861], ["O", "2b", 0.5, 0.2398, 0.8732], ["O", "2b", 0.5, 0.3756, 0.0854], ["O", "2b", 0.5, 0.5045, 0.3612], ["O", "4c", 0.2342, 0.1204, 0.124], ["O", "4c", 0.2346, 0.0054, 0.3502], ["O", "4c", 0.252, 0.2599, 0.3369], ["O", "4c", 0.2532, 0.3752, 0.6058]], "relaxed_in": "r²SCAN+U (U = 2.5 eV on Fe)", "starting_structure": "a calculated one from the Materials Project"}, "values": {"is_altermagnet": true, "largest_spin_moment_within_a_sphere_μB": 3.9, "wave_type": "d", "mean_splitting_in_the_top_1_eV_of_filled_states_eV": 0.001, "mean_splitting_in_the_bottom_1_eV_of_empty_states_eV": 0.0, "largest_splitting_in_those_filled_states_eV": 0.004, "is_clearly_below_other_sorts_of_order": false, "best_other_order_less_best_altermagnet_meV_per_magnetic_atom": 0.5}, "ground_state": {"method": "r²SCAN+U", "program": "dft", "energy_above_hull_meV_per_atom": 15, "magnetic_order": "antiferromagnetic", "kind_of_order_is_decided_in_this_method": false}, "notes_on_the_results": {"notes": ["In the calculated order, spins are parallel out to 3.31 Å, and opposed in all of the Fe2–Fe6 pairs at 3.40 Å and in all of the Fe1–Fe5 pairs at 3.41 Å. An element's sites are numbered as they come in the structure. The real crystal's pattern can be another.", "It is an altermagnet, of d-wave type. No translation or inversion takes one spin's atoms to the other's, but a twofold screw rotation does. So the two spins' bands are split, with a sign that changes across two surfaces through Γ. Of the orders that were searched, the best that isn't an altermagnet lies within 1 meV per Fe of it, which is too close to rank. An order that alternates from cell to cell is no altermagnet. For each of the 7 distinct ways to double the cell, the one that is most like this order was also run, with no atom moved from this order's own relaxed structure. The lowest of those, which alternates across the (001) planes, lies within 1 meV per Fe of it, which is too close to rank. The energy that is given for the best other order counts the lowest of the doubled cells too.", "The remaining notes are on the crystal's structure and ground state.", "Started from a learned potential's guess instead, DFT relaxes the crystal into another form, with space group Pc and 9.92 Å³ per atom, which is 12 meV per atom lower.", "The crystal lies 15 meV per atom above another structure of this formula, one from the Materials Project in space group P2_1/c, which starts out like this one and relaxes to a lower minimum."]}, "run_times": {"this_property": ["r²SCAN+U single point with band energies (56 atoms, 72 k-points, bands at 125 k-points, spin-polarised): 4.2 min on 16 vCPUs (AMD EPYC).", "r²SCAN+U single point, 8 runs (spin-polarised): from 99 s (56 atoms, 64 k-points) to 19 min (112 atoms, 32 k-points) on 16 vCPUs (AMD EPYC), summing to 59 min.", "Together these used 17 vCPU-hours."]}}